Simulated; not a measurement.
{"formula": "MgZn2As2", "space_group": "P-3m1", "property": "Seebeck coefficient against doping and temperature", "of": {"carriers": "holes"}, "method": {"name": "Boltzmann equation at a constant relaxation time, on r²SCAN's bands with spin–orbit coupling", "program": "The DFT code and BoltzTraP2 26.3.1", "known_error": "In our tests on 18 doped crystals with gaps under 1 eV in r²SCAN, it missed 76 measured coefficients by 24 μV/K in the median, and nine in ten by under 100."}, "notes": ["BoltzTraP2 interpolated the bands from 474 k-points that symmetry leaves distinct, and misses further points near the edges by about 1 meV.", "The undoped values hang on the gap, and the coefficient above all on the assumption that electrons and holes have the same relaxation time. At 300 K they hold only for a perfect crystal, since a real one's defects can outnumber so few carriers.", "Each mass is that of one parabolic band with as many holes and the same conductivity or Seebeck coefficient. Those are of the holes alone, and count the undoped crystal's own among them.", "The values without an axis are for grains of all orientations side by side.", "While one sign of carrier conducts, the coefficient depends on how the relaxation time changes with energy, and not on its length. The second set of values has scattering in proportion to the density of states, which in doped crystals missed measurements by more, nearly always falling short, and sometimes had the wrong sign.", "Doping only moves the Fermi level in the static crystal's bands, which is crude at 10²¹ per cm³. Phonon drag and polarons are left out, and whether the crystal can be so doped or so heated isn't calculated."], "caution": "Some of these results are doubtful; see the notes after them.", "structure": {"cell": {"a": 4.05, "c": 6.688}, "sites": [["Mg", "1a", 0, 0, 0], ["Zn", "2d", "1/3", "2/3", 0.3732], ["As", "2d", "1/3", "2/3", 0.7605]], "relaxed_in": "r²SCAN", "starting_structure": "a calculated one, made by putting other elements into a structure from the Materials Project or the Crystallography Open Database and relaxing it with the learned potential PET-OMat"}, "values": {"net_doping_per_cm3": [1e+18, 1e+19, 1e+20, 1e+21], "seebeck_coefficient_microvolt_per_K": {"300 K": [467, 281, 124, 44], "600 K": [-113, 348, 203, 81], "900 K": [-208, -21, 248, 113]}, "seebeck_coefficient_with_scattering_by_density_of_states_microvolt_per_K": {"300 K": [355, 180, 83, 23], "600 K": [-188, 256, 141, 45], "900 K": [-234, -114, 169, 68]}, "seebeck_coefficient_by_axis_microvolt_per_K": {"a": {"300 K": [455, 270, 123, 44], "600 K": [-87, 349, 203, 81], "900 K": [-201, -8, 249, 113]}, "c": {"300 K": [507, 312, 127, 44], "600 K": [-169, 347, 205, 81], "900 K": [-223, -49, 246, 112]}}, "conductivity_over_relaxation_time_1e18_per_ohm_m_s": {"300 K": [0.04, 0.39, 3.7, 35], "600 K": [0.15, 0.39, 3.6, 36], "900 K": [1.1, 0.99, 3.7, 36]}, "conductivity_over_relaxation_time_by_axis_1e18_per_ohm_m_s": {"a": {"300 K": [0.046, 0.44, 3.9, 38], "600 K": [0.15, 0.42, 3.9, 38], "900 K": [1.2, 1.0, 3.9, 38]}, "c": {"300 K": [0.028, 0.29, 3.3, 31], "600 K": [0.14, 0.33, 3.2, 31], "900 K": [1.1, 0.92, 3.2, 31]}}, "undoped_seebeck_coefficient_microvolt_per_K": {"300 K": -485, "600 K": -297, "900 K": -225}, "undoped_seebeck_coefficient_with_scattering_by_density_of_states_microvolt_per_K": {"300 K": -449, "600 K": -318, "900 K": -243}, "undoped_seebeck_coefficient_by_axis_microvolt_per_K": {"a": {"300 K": -428, "600 K": -279, "900 K": -219}, "c": {"300 K": -599, "600 K": -332, "900 K": -238}}, "undoped_conductivity_over_relaxation_time_1e18_per_ohm_m_s": {"300 K": 0.0012, "600 K": 0.17, "900 K": 1.2}, "undoped_conductivity_over_relaxation_time_by_axis_1e18_per_ohm_m_s": {"a": {"300 K": 0.0012, "600 K": 0.17, "900 K": 1.2}, "c": {"300 K": 0.0012, "600 K": 0.18, "900 K": 1.2}}, "undoped_carriers_of_each_sign_per_cm3": {"300 K": 6300000000000000.0, "600 K": 1e+18, "900 K": 7.3e+18}, "fermi_level_below_the_valence_band_top_eV": {"300 K": [-0.07, 0.0, 0.09, 0.34], "600 K": [-0.18, -0.08, 0.06, 0.33], "900 K": [-0.2, -0.16, 0.01, 0.32]}, "conductivity_mass_in_electron_masses": {"300 K": [0.7, 0.73, 0.76, 0.79], "600 K": [0.76, 0.76, 0.77, 0.79], "900 K": [0.77, 0.77, 0.78, 0.78]}, "seebeck_mass_in_electron_masses": {"300 K": [0.82, 0.87, 1.0, 1.5], "600 K": [1.0, 1.0, 1.1, 1.4], "900 K": [1.1, 1.1, 1.2, 1.4]}, "highest_power_factor_over_relaxation_time_1e10_W_per_m_K2_s": {"300 K": 6.8, "600 K": 24, "900 K": 46}, "doping_at_that_power_factor_per_cm3": {"300 K": 1e+21, "600 K": 1e+21, "900 K": 1e+21}, "seebeck_coefficient_at_that_power_factor_microvolt_per_K": {"300 K": 44, "600 K": 81, "900 K": 113}, "with_a_coefficient_of_at_least_100_microvolt_per_K": {"highest_power_factor_over_relaxation_time_1e10_W_per_m_K2_s": {"300 K": 5.7, "600 K": 21}, "doping_at_that_power_factor_per_cm3": {"300 K": 1e+20, "600 K": 6e+20}, "seebeck_coefficient_at_that_power_factor_microvolt_per_K": {"300 K": 122, "600 K": 101}}, "gap_of_these_bands_eV": 0.4}, "ground_state": {"method": "r²SCAN", "program": "dft", "energy_above_hull_meV_per_atom": 0, "magnetic_order": "none"}, "notes_on_the_results": {"notes": ["The undoped crystal's own electrons and holes change the coefficient by 10 μV/K or more up to 10¹⁹ per cm³ at 600 K and up to 10²⁰ at 900 K, and the second set's often at heavier doping and lower temperature too. Those values, of which some even have their sign reversed, hang on the gap, and on giving electrons and holes the same relaxation time. r²SCAN usually makes a gap too narrow. HSE06 gives these bands a gap of 0.58 eV.", "The bands have a gap of 0.40 eV, against a gap of 0.49 eV without spin–orbit coupling.", "Within 0.3 eV of their top, the valence bands have maxima at Γ (one valley) and at Γ (one valley, 0.05 eV lower).", "The highest power factor is sought among the dopings of 10¹⁷ to 10²¹ per cm³ that give the coefficient the carriers' own sign, and leave the Fermi level within 0.5 eV of the gap. At 300, 600 and 900 K it is still rising at one of those limits. At 300 and 600 K its coefficient is under 100 μV/K in size, so the carriers' own conduction of heat would leave a poor thermoelectric.", "The remaining notes are on the crystal's structure and ground state.", "In r²SCAN, a gap as narrow as this crystal's is often half the real one, or less."]}, "run_times": {"this_property": ["r²SCAN+SOC single point with band energies, 4 runs (5 atoms, 240 k-points): from 13 s (bands at 54 k-points) to 19 s (bands at 162 k-points) on 16 vCPUs (Intel Xeon), summing to 61 s.", "BoltzTraP2, band interpolation and Boltzmann transport (5 atoms, 6 bands, 474 irreducible k-points): 21 s on 4 vCPUs (AMD EPYC).", "BoltzTraP2, band interpolation and search for valleys (5 atoms, 6 bands, 474 irreducible k-points): 19 s on 4 vCPUs (AMD EPYC).", "Together these used 19 vCPU-minutes."]}}